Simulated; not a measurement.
{"formula": "ZrSe2", "space_group": "P-3m1", "property": "relaxed structure and ground state", "method": {"name": "PBE", "program": "dft", "in_general": "The crystal is relaxed with density functional theory in a plane-wave PAW code, using PBE, a GGA functional, with spin. DFT starts from a learned potential's guess (PET-MAD or PET-OMat) where that lies near the starting structure, and from the starting structure too where the guess goes far. A few collinear magnetic orders are tried wherever a moment survives, and the relaxation keeps the starting symmetry unless such an order lowers it. All this is at 0 K, for perfectly ordered crystals, without zero-point energy, spin–orbit coupling, a Hubbard U or long-range dispersion forces."}, "values": {"volume_Å3_per_atom": 28.67, "density_g_per_cm3": 4.81, "formation_energy_eV_per_atom": -1.36, "band_gap_eV": 0.41, "least_direct_gap_eV": 1.11, "magnetic_order": "none"}, "structure": {"cell": {"a": 3.798, "c": 6.883}, "sites": [["Zr", "1a", 0, 0, 0], ["Se", "2d", "1/3", "2/3", 0.23]], "relaxed_in": "PBE", "starting_structure": "a calculated one from the Materials Project", "before_relaxation": {"space_group": "P-3m1", "cell": {"a": 3.811, "c": 6.4}, "sites": [["Zr", "1a", 0, 0, 0], ["Se", "2d", "1/3", "2/3", 0.2441]]}}, "notes_on_the_results": {"notes": ["Relaxed ZrSe₂: space group P-3m1, 3 atoms in the primitive cell, 28.67 Å³ per atom, 4.81 g/cm³", "Neighbours: Zr has 6 Se at 2.70 Å [ZrSe₆ octahedron]. Se has 3 Zr at 2.70 Å. The shortest Zr–Zr distance is 3.80 Å.", "The strongest bonds, judged by their lengths, form layers, and the shortest contact between those is Se–Se at 4.32 Å.", "Formation energy: −1.360 eV per atom, from hcp Zr (space group P6_3/mmc) and trigonal Se (space group P3_121).", "Magnetism: no moments survive from a start with parallel spins.", "Band gap (PBE): 0.41 eV, indirect, from Γ to L. The least direct gap is 1.11 eV, at Γ."]}, "run_times": {"this_calculation": ["PBE single point, 2 runs (3 atoms): 2 s (576 k-points) and 5 s (144 k-points, spin-polarised) on 4 vCPUs.", "PBE relaxation, 2 runs (3 atoms): 8 s (576 k-points, 2 steps) and 10 s (288 k-points, 10 steps) on 4 vCPUs.", "PBE single point with band energies, 4 runs (3 atoms, 320 k-points): from 1 s (bands at 22 k-points) to 2 s (bands at 12 k-points) on 4 vCPUs, summing to 6 s.", "Together these used 2.1 vCPU-minutes."]}}